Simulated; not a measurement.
{"step": "cyclo[CH(SiI2)CHCHCHCH]* → (Cp)* + SiI2*", "abbreviations": {"Cp": "cyclopentadienyl, C5H5"}, "face": "MnP-type RhSi(011)", "about": "Part of a network of reactions for the thermal atomic layer deposition of RhSi on itself. The slab was cut from the crystal at rev-vdW-DF2's lattice (a = 5.570, b = 3.107, c = 6.393 Å), and is 7.0 Å thick, with its lowest 50% of atoms held and Si outermost. In rev-vdW-DF2 it had the lowest surface energy of 38 endings of 9 low-index faces that aren't polar, each in its smallest cell, at chemical potentials midway between those of the film's equilibria with its two neighbouring solids. In rev-vdW-DF2's tests of this slab with Cl, CO and an adatom, a finer k-mesh than the energies' moved an energy of adsorption by up to 0.02 eV (1.2%), and more held layers by 0.05 eV (3.8%), where the percentages are of those energies' mean size. The film is taken to be this form of the crystal, though it may grow in another, or be amorphous.", "method": "Plane-wave PAW DFT in our DFT code. rev-vdW-DF2 made the structures and vibrations, from starts that learned potentials proposed, and r²SCAN+rVV10, optB88-vdW and RPBE are single points on those structures. optB88-vdW is close kin to rev-vdW-DF2, so their agreement shows little, and RPBE has no dispersion, so it binds large fragments too weakly. A star marks what is adsorbed. Each fragment is alone in its cell on a clean face, where a film that grows is crowded and rough. Energies are electronic, with no zero-point energy unless they say so. The slab is Rh48Si48, with its lowest 48 atoms held, in a cell of 1.58 nm² by 25 Å, with a dipole correction. Its k-mesh is 2×2 shifted for structures and 2×2 shifted for energies, which are extrapolated from a Gaussian smearing of 0.2 eV. Each energy had a search for lower electronic states. rev-vdW-DF2's also tested for a magnet, and the other methods have spin only where it found one. Wavenumbers are with the slab held still, so by the reduced mass the stretch of a bond to one of its atoms is too low, by up to about half where that atom is much the lighter. Reactants and products are each at their lowest found, and apart, from runs that aren't among those timed here. Atoms count as bonded within 1.22 times the sum of their covalent radii plus 0.1 Å, and hollows of different stacking aren't told apart.", "search": "The learned potential PET-MAD began 18 scans and 40 guesses with the bonds half made, and refined the lowest, which it also tried at 24 other places. Another learned potential climbed from 32 copies of the lowest tops. DFT tried 1 of the lowest paths, and a lower one may exist. Moves between sites and conformers are taken to be faster than the step. One calculator jumped between all these structures, which is the likely cause of any warning on its trajectory's energy.", "known_errors": ["Against 15 barriers of small molecules on Ru, Rh, Ir and NiAl, derived from measurements (three are those of functionals that match molecular beams, one of them RPBE), the mean absolute error was 0.41 eV (46% of the mean size) in rev-vdW-DF2, 0.50 (55%) in r²SCAN+rVV10, 0.35 (39%) in optB88-vdW and 0.16 (18%) in RPBE. On average rev-vdW-DF2 put the 7 from the gas 0.56 eV (77%) too low, the 5 splittings on the surface 0.29 eV (31%) too low and the 3 recombinations 0.28 eV (22%) too high. In rev-vdW-DF2, 29 differences between them of over 0.2 eV (0.87 on average) were 58% off, and 86% had the right sign. So rev-vdW-DF2 missed our pass mark (0.2 eV and 25%, with differences under 50% off and 85% right in sign). RPBE met it. Trends between faces are barely tested. No measured case had a halogen, a precursor or a large ligand, or was on Mo or a silicide.", "A random 162 steps were searched again on PET-MAD alone, about three times as hard and from another seed. In rev-vdW-DF2 its top was over 0.1 eV lower (about 14% of a typical barrier) in 24, and that much higher in 11. Only 10 of the lower ones were converged saddles that lead to the products, and those were at most 0.5 eV lower.", "As a test of the program alone, VASP made r²SCAN+rVV10 single points on the same structures for 1099 steps of smaller fragments without spin. Its barriers differed from our DFT code's by a mean 0.004 eV (0.6% of their mean size), and by at most 0.03."], "outcome": "The top is a saddle that was converged on DFT's forces, with a negative curvature along its mode. DFT relaxations from its two sides gave the structures before and after it. Those could stop at 0.05 eV/Å, so either may be a shelf and no true minimum.", "top_above_the_reactants_eV": {"rev-vdW-DF2": 1.0, "r²SCAN+rVV10": 1.13, "optB88-vdW": 1.02, "RPBE": 0.9, "range": "0.23 eV, 23% of their mean size (0.13 eV without RPBE)"}, "reaction_energy_eV": {"rev-vdW-DF2": 0.71, "r²SCAN+rVV10": 0.84, "optB88-vdW": 0.63, "RPBE": 0.27, "range": "0.57 eV, 93% of their mean size (0.21 eV without RPBE)", "signs": "agree"}, "rates": {"about": "By transition-state theory, at kT/h over the highest in free energy of the top and the two sides, with no tunnelling, diffusion or count of equivalent paths. Where two fragments meet, a constant is per site, and is to be multiplied by both coverages. The adsorbate's atoms vibrate harmonically on a rigid slab, with imaginary modes and those under 50 cm⁻¹ raised to that, which understates the entropy of what is loosely bound.", "°C": [200, 300, 400], "forward": {"rev-vdW-DF2_zero_point_change_to_the_top_eV": -0.06, "rev-vdW-DF2_prefactor_over_the_top_at_300_°C_per_s": "1.5e+13", "log10_rate_constant_per_s": {"rev-vdW-DF2": [3.1, 4.9, 6.2], "r²SCAN+rVV10": [1.7, 3.8, 5.2], "optB88-vdW": [2.9, 4.8, 6.1], "RPBE": [4.2, 5.8, 7.0], "range": [2.5, 2.0, 1.8], "range_without_RPBE": [1.4, 1.1, 1.0]}}, "backward": {"rev-vdW-DF2_zero_point_change_to_the_top_eV": -0.04, "rev-vdW-DF2_prefactor_over_the_top_at_300_°C_per_s": "2.8e+11", "log10_rate_constant_per_s": {"rev-vdW-DF2": [8.8, 9.2, 9.5], "r²SCAN+rVV10": [8.7, 9.2, 9.5], "optB88-vdW": [7.7, 8.4, 8.8], "RPBE": [5.1, 6.2, 7.0], "range": [3.7, 3.0, 2.5], "range_without_RPBE": [1.1, 0.8, 0.7]}}}, "in_rev-vdW-DF2": {"apart": {"cyclo[CH(SiI2)CHCHCHCH]*": "I to 1 Rh (×2); Si to 2 Rh; C to 1 Si (×2); C to 1 Rh (×2)", "(Cp)*": "C to 1 Si", "SiI2*": "I to 1 Rh; Si to 2 Rh; I to 1 Si"}, "along_the_path": {"before": {"eV_against_the_top_on_the_structures_mesh": -0.08, "parting_Si2–C4_Å": 1.98, "bonded": "I to 1 Si; Si to 2 Rh; I to 1 Rh; C to 1 Si (×2); C to 1 Rh"}, "top": {"eV_against_the_top_on_the_structures_mesh": 0.0, "parting_Si2–C4_Å": 2.28, "bonded": "I to 1 Si; Si to 2 Rh; I to 1 Rh; C to 1 Si (×2); C to 1 Rh"}, "after": {"eV_against_the_top_on_the_structures_mesh": -0.23, "parting_Si2–C4_Å": 3.17, "bonded": "I to 1 Si; Si to 2 Rh; I to 1 Rh; C to 1 Si (×2); C to 1 Rh"}}, "at_the_top": {"bonds_to_the_slab_Å": {"I1–Si(s)": [2.86], "Si2–Rh(s)": [2.34, 2.53], "I3–Rh(s)": [2.92], "C8–Si(s)": [2.08], "C10–Rh(s)": [2.23], "C12–Si(s)": [1.93]}, "own_bonds_Å": {"I1–Si2": 2.7, "Si2–I3": 2.67, "Si2–C4": 2.28, "C4–C6": 1.41, "C6–C8": 1.42, "C8–C10": 1.51, "C4–C12": 1.53, "C10–C12": 1.56}, "bader_charge_e": -0.79, "bader_charges_e": {"I1": -0.37, "Si2": 0.97, "I3": -0.32, "C4": -0.23, "C6": -0.01, "C8": -0.4, "C10": -0.11, "C12": -0.58}, "work_function_eV": {"clean": 4.84, "with_it": 4.39}, "d_band_centre_of_the_bonded_atoms_when_clean_eV": -2.06, "largest_move_of_a_slab_atom_Å": 0.2, "wavenumbers_cm-1": "180i 31 43 51 72 78 93 132 171 176 241 282 299 331 352 556 624 685 743 779 821 824 887 908 928 981 997 1044 1049 1166 1200 1253 1342 1398 2942 3008 3032 3038 3091", "structure_Å": "I1 0.00 0.00 2.78; Si2 -0.27 2.24 1.30; I3 1.57 3.92 2.24; C4 -1.73 3.31 2.68; H5 -1.02 3.28 3.52; C6 -2.93 2.59 2.81; H7 -3.03 1.66 3.37; C8 -3.96 3.14 2.01; H9 -5.02 2.95 2.24; C10 -3.51 4.48 1.49; H11 -4.17 5.32 1.76; C12 -2.04 4.62 1.97; H13 -1.88 5.50 2.61; Si(s) 0.83 -0.71 0.13; Rh(s) 1.06 1.56 -0.74; Rh(s) -1.56 2.51 -0.64; Rh(s) 2.63 4.11 -0.47; Si(s) -3.81 2.25 0.13; Rh(s) -3.55 4.54 -0.74; Si(s) -1.34 4.93 0.19"}}, "run_times": ["a search for a fragment's poses with the learned potential PET-MAD (109 atoms): 1,048 s on 16 vCPUs (Intel Xeon).", "a search for a step's saddles with the learned potential PET-MAD (109 atoms): 1,115 s on 16 vCPUs (AMD EPYC).", "rev-vdW-DF2 search for a saddle and its ends in our DFT code, with the learned potential PET-MAD choosing the steps (109 atoms): 411 s on 16 vCPUs (AMD EPYC).", "rev-vdW-DF2 relaxation of a slab in our DFT code (96 atoms): 34 s on 16 vCPUs (AMD EPYC).", "rev-vdW-DF2 single point on a slab in our DFT code, with a search for lower electronic states, 3 runs (96 to 109 atoms): 30 to 415 s each on 16 vCPUs (AMD EPYC, Intel Xeon).", "r²SCAN+rVV10 single point on a slab in our DFT code, with a search for lower electronic states, 2 runs (96 to 109 atoms): 138 to 646 s each on 16 vCPUs (AMD EPYC, Intel Xeon).", "optB88-vdW single point on a slab in our DFT code, with a search for lower electronic states, 2 runs (96 to 109 atoms): 26 to 56 s each on 16 vCPUs (AMD EPYC).", "RPBE single point on a slab in our DFT code, with a search for lower electronic states, 2 runs (96 to 109 atoms): 19 to 45 s each on 16 vCPUs (AMD EPYC).", "searches for saddles and their ends with a learned potential, and not DFT (109 atoms): 24 s on one shared H100.", "rev-vdW-DF2 force constants of an adsorbate by finite differences in our DFT code, 3 runs (109 atoms): 458 to 1,647 s each on 16 vCPUs (AMD EPYC, Intel Xeon)."]}